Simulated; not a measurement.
{"formula": "Pd2MnSn", "space_group": "Fm-3m", "property": "relaxed structure and ground state", "method": {"name": "RPBE", "program": "dft", "in_general": "The crystal is relaxed with density functional theory in a plane-wave PAW code, using RPBE, a GGA functional, with spin. DFT starts from a learned potential's guess (PET-MAD or PET-OMat) where that lies near the starting structure, and from the starting structure too where the guess goes far. A few collinear magnetic orders are tried wherever a moment survives, and the relaxation keeps the starting symmetry unless such an order lowers it. All this is at 0 K, for perfectly ordered crystals, without zero-point energy, spin–orbit coupling, a Hubbard U or long-range dispersion forces."}, "structure": {"cell": {"a": 6.488}, "sites": [["Pd", "8c", 0.25, 0.25, 0.25], ["Mn", "4a", 0, 0, 0], ["Sn", "4b", 0.5, 0.5, 0.5]], "relaxed_in": "RPBE", "starting_structure": "a measured one from the Crystallography Open Database", "before_relaxation": {"space_group": "Fm-3m", "cell": {"a": 6.383}, "sites": [["Pd", "8c", 0.25, 0.25, 0.25], ["Mn", "4a", 0, 0, 0], ["Sn", "4b", 0.5, 0.5, 0.5]]}}, "values": {"volume_Å3_per_atom": 17.07, "density_g_per_cm3": 9.4, "formation_energy_eV_per_atom": -0.418, "band_gap_eV": 0.0, "magnetic_order": "ferromagnetic", "net_spin_moment_μB_per_formula_unit": 4.26, "largest_atomic_spin_moment_μB": 4.05}, "measured": ["Measured at an unlisted temperature: a = 6.383 Å (Physica Status Solidi, Sectio A: Applied Research 3, 959, 1970; COD 1538726). The relaxed volume is 5.0% larger."], "notes_on_the_results": {"notes": ["Relaxed Pd₂MnSn: space group Fm-3m, 4 atoms in the primitive cell, 17.07 Å³ per atom, 9.40 g/cm³", "Neighbours: Pd has 4 Sn at 2.81 Å, 4 Mn at 2.81 Å and 6 Pd at 3.24 Å. Mn has 8 Pd at 2.81 Å and 6 Sn at 3.24 Å. Sn has 8 Pd at 2.81 Å and 6 Mn at 3.24 Å.", "Formation energy: −0.418 eV per atom, from fcc Pd (space group Fm-3m, ferromagnetic in RPBE, unlike the real metal), α-Mn (space group I-43m, taken as ferrimagnetic, unlike the real metal) and grey Sn (space group Fd-3m).", "Magnetism: ferromagnetic, with a net moment of 4.26 μB per formula unit (μ₀M = 0.727 T). The moments within atomic spheres, whose radii are about 0.4 of each atom's shortest bond and so grow with it, are Pd 0.08, Mn 4.05, Sn −0.04 μB.", "This is the lowest state found from five collinear starts. On the structure relaxed from parallel spins, rougher runs with fewer k-points give the states these energies in meV per Mn, by the share of Mn–Mn pairs that are opposed: parallel, 0; 2/3 at 4.59 Å and 1/3 at 6.49 Å, +27; 1/4 at 4.59 Å and half at 6.49 Å, +28; half at 4.59 Å and all at 6.49 Å, +32. With each relaxed and with the full k-points, the best other state of short period lies 34 meV per Mn higher. An order that turns over less often, as with two layers up and two down, or unevenly, as with one spin in four, lies closer to parallel spins, at +27 meV per Mn in the rougher runs, but isn't counted as the best other state. The list leaves out further states, from +58 up.", "Band gap (RPBE): none, so it is a metal. The density of states at the Fermi level, averaged over about 0.1 eV, is 0.45 per eV per atom. Its spin polarisation is 12%, in favour of the minority spin."]}, "run_times": {"this_calculation": ["RPBE single point, 7 runs (spin-polarised): from 3 s (4 atoms, 5×5×5 k-mesh) to 21 s (16 atoms, 128 k-points, light settings) on 4 vCPUs (AMD EPYC), summing to 74 s.", "RPBE relaxation, 2 runs (spin-polarised): 8 s (4 atoms, 8×8×8 k-mesh, 5 steps) and 11 s (8 atoms, 256 k-points, 4 steps) on 4 vCPUs (AMD EPYC).", "RPBE relaxation (4 atoms, 15×15×15 k-mesh, spin-polarised, 4 steps): 7 s on 16 vCPUs (AMD EPYC).", "RPBE single point with band energies (4 atoms, 15×15×15 k-mesh, bands at 108 k-points, spin-polarised): 10 s on 4 vCPUs (AMD EPYC).", "Together these used 8.7 vCPU-minutes."]}}